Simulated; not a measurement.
{"property": "migration barrier of a dopant or an impurity", "host": "LiTaO3", "host_structure": "rhombohedral", "guest": "Co", "defect": "interstitial Co", "charge": 3, "unpaired_electrons": 0, "choice_of_charge": "A rough first look in r²SCAN tried the charges +3, +2, +1 and 0, and set aside 0, for which it had no lowest form that held its carriers. This one was taken as the lowest of the rest over part of the gap. It needn't be the stable one at a given Fermi level.", "definition": "The highest point of the lowest path that was found on which the guest can travel without end in at least one direction, counted from the defect's lowest form (a form is a relaxed local minimum), at a fixed charge and spin. As for diffusion in equilibrium, the path needn't pass through that form, though a guest that starts there has to get out of it first. The guest may take a host atom's site while that atom stays beside it (within 3.3 Å for the lowest form, unless the path has a lower one, and about 4.7 Å on the way, or 0.3 Å more in the larger cell). It leaves out the energy to form the defect, and any trapping at others.", "method": "Plane-wave PAW DFT in our DFT code, on the host's r²SCAN lattice, with the supercell fixed and all atoms free. Forms were relaxed from many starts and joined by climbing-image elastic bands, in r²SCAN at 420 eV, in 80 sites with one mean-value k-point. The search then went on from its low forms and hops in 250 sites with the Γ point. In all it took 476 relaxations and 358 bands in r²SCAN. r²SCAN's barrier is from single points on the deciding structures, at 520 eV with one mean-value k-point. HSE06's adds to each of those the change from r²SCAN to HSE06 in the 80-site cell, where both relaxed the forms and the bands. HSE06 had no search of its own. The barrier has no spin polarisation. Single points at 420 eV, with the searches' k-points, then tested the lowest form and the highest saddle against r²SCAN's triplet and, if that lay under 2.5 eV above, against a start with opposite spins. Warnings about magnetism can come from those. A charged cell has a uniform background, and no correction, which would nearly cancel in a barrier. There is no zero-point, thermal, spin–orbit or added dispersion term.", "known_errors": "Against measured barriers of interstitials, r²SCAN missed 13 in covalent semiconductors, mostly silicon, by 0.11 eV on average (at worst 0.75 too low); 5 of H, Li and He in TiO₂, SnO₂ and In₂O₃ by 0.42 eV on average (at worst 1.15 too low); and 10 loosely measured ones, most in nitrides, by 0.43 eV on average (at worst 1.15 too low). HSE06 did about as well. None was of a halogen or in HfO₂, ZrO₂ or Al₂O₃, and a measured barrier can include trapping or be along a harder direction. The search can miss a lower form or path. A second one, with other random starts and twice the effort, moved 3 of 97 barriers by over 0.1 eV. VASP, on the same structures, came within 0.02 eV of 18 r²SCAN barriers of closed-shell defects in hosts with a gap, on average, and 0.11 at worst.", "doubts": ["Some of these results are doubtful; see the notes after them."], "migration_barrier_eV": {"r2SCAN": 3.04, "HSE06": 2.96}, "r2SCAN_barrier_is_for_travel": "in all three dimensions", "directions": {"about": "These are r²SCAN's as relaxed, and those by extent count from form A. Directions and planes are in the conventional cell, and stand for their equivalents, which together may span more dimensions than one path does. All but the lowest had a lighter search, and so are upper bounds.", "r2SCAN_barriers_by_extent_of_travel_eV": {"in all three dimensions": 3.04}}, "path": {"about": "Structures and energies here are r²SCAN's as relaxed, before the final single points, and energies count from form A. A letter stands for all of a form's copies by symmetry, and a hop may be taken either way. Up to five of the lowest forms are listed, with those on the path. Other atoms than those named may lie well off their sites.", "forms": {"A": {"r2SCAN_energy_eV": 0.0, "is": "Co between the sites. Nearest to the guest are 6 O at 1.89 to 1.97 Å and 1 Li at 2.23 Å."}, "B": {"r2SCAN_energy_eV": 0.1, "is": "Co 0.3 Å from a site of Li, with a displaced Li atom 3.0 Å from it. Nearest to the guest are 6 O at 1.91 to 1.98 Å."}, "C": {"r2SCAN_energy_eV": 0.12, "is": "Co 0.5 Å from a site of Li, with a displaced Li atom 2.2 Å from it. Nearest to the guest are 6 O at 1.88 to 1.98 Å and 1 Li at 2.17 Å."}, "D": {"r2SCAN_energy_eV": 1.55, "is": "Co on a site of Ta, with a displaced Li atom 2.8 Å from it, and a host atom on another element's site. Nearest to the guest are 6 O at 1.88 to 2.00 Å."}, "E": {"r2SCAN_energy_eV": 1.91, "is": "Co 0.4 Å from a site of Ta, with a displaced Ta atom 2.5 Å from it. Nearest to the guest are 6 O at 1.83 to 2.04 Å."}, "F": {"r2SCAN_energy_eV": 2.37, "is": "Co between the sites. Nearest to the guest are 5 O at 1.81 to 1.95 Å."}, "G": {"r2SCAN_energy_eV": 2.52, "is": "Co between the sites, with a displaced Li atom 2.3 Å from it. Nearest to the guest are 5 O at 1.82 to 1.94 Å."}}, "hops": [{"hop": 1, "between": ["A", "F"], "largest_moves": "Co by 1.3 Å and Li by 1.2 Å", "r2SCAN_energies_along_it_eV": [0.0, 0.1, 0.39, 1.6, 3.01, 2.37]}, {"hop": 2, "between": ["F", "G"], "largest_moves": "Co by 0.8 Å", "r2SCAN_energies_along_it_eV": [2.37, 2.51, 2.77, 2.62, 2.52]}, {"hop": 3, "between": ["G", "C"], "largest_moves": "Co by 1.2 Å", "r2SCAN_energies_along_it_eV": [2.52, 3.04, 1.89, 0.48, 0.12], "is_the_highest": true, "its_moments_or_occupations_change_on_the_way": true}], "a_sequence_of_hops_that_repeats": [1, 2, 3, 3, 2, 1], "at_the_highest_saddle": "Nearest to the guest are 4 O at 1.73 to 2.04 Å."}, "other_spins_with_energies_over_this_lowest_form": [{"unpaired_electrons": 2, "lowest_form_eV": {"r2SCAN": 0.61, "HSE06": 0.39}, "top_of_its_path_eV": {"r2SCAN": 1.93, "HSE06": 1.76}}, {"unpaired_electrons": 4, "lowest_form_eV": {"r2SCAN_in_the_smaller_cell": 0.39}, "top_of_its_path_eV": {"r2SCAN_in_the_smaller_cell": 2.35}}], "r2SCAN_as_relaxed_by_sites_in_the_supercell_eV": {"80": 2.98, "250": 3.04, "80, for the larger cell's form and saddle": 2.98}, "structures": {"about": "The cells are the host's r²SCAN ones. The atoms are those within 4.5 Å of the guest, in Å from it, as r²SCAN relaxed them. The saddle needn't lie beside the lowest form.", "space_group": "R3c (161)", "conventional_cell_ang": [[5.137, 0.0, 0.0], [-2.568, 4.449, 0.0], [0.0, 0.0, 13.802]], "supercell_ang": [[0.0, 0.0, -13.802], [0.0, 14.829, 4.601], [12.842, 7.414, -4.601]], "lowest_form": ["Co 0.00 0.00 0.00", "O 1.51 0.13 1.14", "O -0.87 1.24 1.14", "O -0.64 -1.37 1.14", "O -1.70 -0.03 -1.01", "O 0.88 -1.45 -1.01", "O 0.82 1.49 -1.01", "Li 0.00 0.00 -2.23", "Ta 0.00 0.00 2.57", "Ta -2.61 1.52 -0.11", "Ta -0.01 -3.02 -0.11", "Ta 2.62 1.50 -0.11", "Li 2.58 -1.51 0.62", "Li -2.60 -1.48 0.62", "Li 0.02 2.99 0.62", "O -1.63 -2.77 -1.08", "O -1.58 2.80 -1.08", "O 3.21 -0.03 -1.08", "O -3.47 0.22 1.23", "O 1.55 -3.12 1.23", "O 1.93 2.90 1.23", "O -0.92 -1.26 -3.42", "O -0.63 1.43 -3.42", "O 1.56 -0.17 -3.42", "Ta 2.58 -1.45 -2.43", "Ta -2.55 -1.51 -2.43", "Ta -0.03 2.96 -2.43", "O -1.62 -0.11 3.56", "O 0.91 -1.35 3.56", "O 0.71 1.46 3.56", "Li -2.66 1.52 2.93", "Li 0.02 -3.06 2.93", "Li 2.64 1.54 2.93", "O -3.14 2.89 1.24", "O 4.07 1.28 1.24", "O -0.93 -4.17 1.24"], "highest_saddle": ["Co 0.00 0.00 0.00", "O 0.09 1.42 0.99", "O 0.84 -0.58 -1.47", "O -1.17 0.94 -1.14", "O 0.05 -1.87 0.80", "Li -1.21 -0.55 1.84", "O 2.16 -0.35 0.89", "Ta 1.87 -2.01 -0.38", "O -1.77 -1.63 -1.44", "Ta -0.85 -0.39 -2.79", "Ta -0.82 2.80 -0.38", "Li 1.78 1.18 -2.10", "O -2.82 -0.39 0.95", "Ta 1.89 1.19 2.06", "O 0.82 2.85 -1.36", "O 0.79 -0.11 3.24", "O -2.40 2.46 0.89", "Li 1.75 -1.80 2.71", "O -1.79 0.90 3.15", "O 2.74 2.46 0.94", "O 0.15 0.98 -3.67", "O 1.08 -3.39 -1.38", "Ta -3.38 -1.81 -0.44", "Li -0.84 2.64 2.71", "Ta -0.85 -3.34 1.89", "O -1.43 -1.82 3.19", "Li -0.83 -3.33 -2.03", "O 3.42 -1.65 -1.36", "O 3.66 1.08 -1.36", "O -2.47 -3.08 0.92", "Ta -3.43 1.19 1.89", "O -0.16 -1.87 -3.71", "O -0.16 4.08 0.93", "O 2.64 -3.13 0.97", "Li -3.53 1.16 -2.10", "O 1.08 2.59 3.24", "Li 4.34 -0.30 0.21", "O -2.49 -0.11 -3.65", "Ta -0.81 -0.32 4.35", "Li 1.79 4.12 0.27"]}, "notes_on_the_results": {"doubts": ["At the highest saddle the closed shell isn't the lowest electronic state. With opposite spins free to part, and no net moment, a single point is lower in r²SCAN by 0.70 eV; in HSE06, on r²SCAN's structure in the smaller cell, by 0.64 eV; in HSE06, at its own highest saddle in the smaller cell, by 0.70 eV. In r²SCAN a state with two unpaired electrons is 0.96 eV lower than the closed shell. The barrier as calculated is the closed shell's, and so may be too high, though another hop, which wasn't tested, could limit its fall.", "If the spin changes on the way, to 2 unpaired electrons, the barrier in r²SCAN could be as low as 1.93 eV. The crossing between the spins wasn't calculated.", "If the spin changes on the way, to 2 unpaired electrons, the barrier in HSE06 could be as low as 1.76 eV. The crossing between the spins wasn't calculated.", "If the spin changes on the way, to 4 unpaired electrons, the barrier in r²SCAN in the smaller cell could be as low as 2.35 eV. The crossing between the spins wasn't calculated."]}, "warnings_in_any_run_including_those_set_aside": {"cutoff_below_recommended": "The cutoff of 420 eV is below the recommended 500 eV.", "changed_orbitals": "An atom's p, d or f electrons moved to other orbitals or atoms between two SCF runs.", "neb_electronic_states": "The barrier may be based on energies from two different electronic states.", "neb_end_point": "The first end point is at least 0.316 eV higher than another geometry on the same side of the energy maximum, so the barrier from this end point is underestimated.", "barrier_in_doubt": "The path is highest at an end point, so it has no barrier, to the accuracy of force_tolerance.", "changed_spin": "The magnetic moment of an atom or the cell changed by 0.4 Bohr magnetons between two SCF runs.", "lost_moment": "An atom or the cell lost its initial magnetic moment."}, "run_times": ["a first look at one charge, with several r²SCAN relaxations side by side, in our DFT code (81 atoms): 608 s on 16 vCPUs (AMD EPYC).", "a stretch of the search, which is many r²SCAN relaxations and elastic bands, in our DFT code, 16 runs (81 to 251 atoms): 1,317 to 8,581 s each on 16 vCPUs (AMD EPYC).", "r²SCAN single point, in our DFT code, 12 runs (81 atoms): 10 to 29 s each on 16 vCPUs (AMD EPYC).", "r²SCAN single point, at the higher cutoff and on the finer mesh, in our DFT code, 12 runs (251 atoms): 56 to 178 s each on 16 vCPUs (AMD EPYC).", "relaxations in r²SCAN and then in HSE06, in our DFT code, 4 runs (81 atoms): 60 to 267 s each on 16 vCPUs (AMD EPYC).", "elastic bands in r²SCAN and then in HSE06, with their ends' relaxations, in our DFT code, 8 runs (81 atoms): 409 to 1,196 s each on 16 vCPUs (AMD EPYC).", "HSE06 single point, in our DFT code, 2 runs (81 atoms): 47 to 104 s each on 16 vCPUs (AMD EPYC).", "r²SCAN single points that test a closed shell against spin-polarised states, in our DFT code (251 atoms): 346 s on 16 vCPUs (AMD EPYC).", "r²SCAN and HSE06 single points that test a closed shell against spin-polarised states, in our DFT code, 2 runs (81 atoms): 330 to 372 s each on 16 vCPUs (AMD EPYC)."]}